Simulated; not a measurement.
{"formula": "NaFeAs", "space_group": "P4/nmm", "property": "magnetic ordering temperature, exchange couplings and magnons", "method": {"name": "r²SCAN linear response, with a classical Monte Carlo", "program": "The DFT code and UppASD 6.0.2", "known_error": "On insulators it came within a fifth of the measured ordering temperature for 10 of 16 in our first test, but within a quarter for only 3 of 11 in a second, where it gave 0.5 to 5 times the measured one."}, "notes": ["The spins are turned slightly, with all the electrons free to relax, and the energy is mapped on E = −Σ J e·e over pairs of unit vectors, so a positive J favours parallel spins.", "The response is on a k-mesh of 128 points, with 132 empty bands and a smearing of 0.05 eV.", "The Curie–Weiss temperature is much rougher than an ordering temperature, and can have the wrong sign where couplings compete.", "With the same couplings, quantum spins S would have mean-field and Curie–Weiss temperatures (S + 1)/S times as large as these classical ones.", "For Cr, Mn, Fe and Ni, r²SCAN's couplings are about 1.1 to 1.7 times too strong (judging by Alaei et al., arXiv:2504.15764). Classical spins order too low, which partly hides that in the temperature.", "The remaining notes are on the crystal's structure and ground state.", "In square sheets of Fe in tetrahedra, r²SCAN gives moments that are too large, and often a gap. Real crystals with such sheets are mostly metals, with smaller moments or, as in FeSe and LiFeAs, no magnetic order.", "r²SCAN can choose the wrong magnetic order, or give one to a crystal that really has none."], "caution": "Some of these results are doubtful; see the notes after them.", "values": {"neel_temperature_K": null}, "structure": {"origin_choice": 2, "cell": {"a": 4.044, "c": 6.919}, "sites": [["Na", "2c", 0.25, 0.25, 0.3514], ["Fe", "2a", 0.75, 0.25, 0], ["As", "2c", 0.25, 0.25, 0.7939]], "relaxed_in": "r²SCAN", "starting_structure": "a calculated one from the Materials Project"}, "measured": ["The measured magnetic order is antiferromagnetic, in collinear stripes, doubling the cell along c, at 5 K, by neutron diffraction, on a single crystal (Li et al., arXiv:0905.0525, 2009).", "The measured Néel temperature is 42 K, in an orthorhombic phase that forms below 56 K, by neutron diffraction, on single crystals (Liu et al., arXiv:1603.07873, 2016).", "A real order can be non-collinear, or repeat over a longer distance than any of the few arrangements that are calculated."], "ground_state": {"method": "r²SCAN", "program": "dft", "energy_above_hull_meV_per_atom": 0, "magnetic_order": "antiferromagnetic"}, "notes_on_the_results": {"notes": ["None of the figures below is given as a value, since r²SCAN gives its sheets of Fe a gap and moments that are probably false, and with those it orders FeTe at ten times its measured temperature.", "In this calculation it is an insulator. That is judged on a k-mesh, between whose points so narrow a gap may close. Its spins are Fe 3.22 μB, with what they induce around them.", "The chief couplings in meV, each with the first atom's number of such neighbours and how their spins lie: Fe–Fe −83.4 (2 at 2.86 Å, opposed), +40.6 (2 at 2.86 Å, parallel), −20.7 (4 at 4.04 Å, opposed), −3.5 (4 at 6.39 Å, opposed), +3.1 (4 at 6.39 Å, parallel), −0.5 (8 at 7.49 Å, half opposed).", "All of one atom's couplings add up to: Fe +363 meV. In such a sum each counts as positive where it favours this order. The model fades them out between 7 and 14 Å, and each sum is of the faded ones, though the chief couplings are given whole. Pairs that the crystal's symmetry relates have different couplings in this order, which no Heisenberg model on a rigid lattice would give. One cause may be that the order strains the cell, so that the pairs' lengths differ from those listed by up to 0.06 Å. The couplings are therefore averaged for all but the magnons, and then add up to: Fe +87.2 meV. In the model, parallel spins lie 132 meV per spin above this order, with the structure held.", "In the model this order is stable against every small turn, so no spiral, canting or other order lies lower.", "In a classical Monte Carlo (UppASD) it orders at 169 K, against 337 K in mean field. In one direction its order has next to no stiffness, since its layers or chains are hardly coupled or since couplings cancel, and a lone layer or chain of such spins never quite orders. So the Monte Carlo's figure is only an estimate: the temperature at which the order spreads across the finite sample that was simulated, or across one of its layers. Whether and where the real crystal orders would depend on its anisotropy and on quantum fluctuations, which are left out. Couplings that oppose this order cancel 35% of those that favour it. The Monte Carlo's figure is sensitive to errors in that share. The Curie–Weiss temperature is −682 K.", "Magnons, by UppASD's linear spin-wave theory without anisotropy: their band is 278 meV wide, and long waves travel at 83 km/s in the fastest direction and 8.5 in the slowest.", "The remaining notes are on the crystal's structure and ground state.", "Learned potentials relaxed some other structures of this formula and put them higher, and DFT didn't calculate them, so one may still be lower.", "In its magnetic order, a distortion strains the crystal by up to 1.6%, which is averaged out in the structure that is given."]}, "run_times": {"this_property": ["r²SCAN single point (12 atoms, 64 k-points, spin-polarised, light settings): 10 s on 4 vCPUs (AMD EPYC).", "r²SCAN single point with exchange couplings (12 atoms, 128 k-points, spin-polarised): 3.6 min on 16 vCPUs (AMD EPYC).", "UppASD, classical Heisenberg Monte Carlo temperature scan with the model's ground state and spin waves (4 spins and 384 couplings per cell, supercells of some thousands of spins): 34 s on 16 vCPUs (AMD EPYC).", "Together these used 67 vCPU-minutes."]}}